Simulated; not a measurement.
{"formula": "GeSi3O8", "space_group": "P3_221", "property": "dielectric response", "method": {"name": "r²SCAN perturbation theory, at 0 K", "program": "dft", "known_error": "In our tests against measurements, in r²SCAN, electronic permittivities of main-group and closed-shell compounds were typically 4% too high (65 crystals), and static ones under 20 were 4% off (85, mostly measured at room temperature)."}, "notes": ["The indices and the reflectance, at normal incidence, hold well below the gap and above the vibrations, and the polarisability is by Clausius and Mossotti's relation. A single permittivity is a mean over directions, and the single index and the reflectance follow from the mean electronic permittivity. The principal indices are listed lowest first, and the birefringence is their spread.", "Tensors have x along a and y in the plane of a and b, and a Born tensor is that of the atom at its site's listed position, with a row for each direction of the field. An element's sites are numbered in the structure's order.", "The listed frequencies are harmonic, at Γ and transverse, with each degenerate set given once. Stability away from Γ wasn't calculated.", "The static permittivity is for a cell that keeps its shape, so it leaves out any part from a piezoelectric strain.", "The remaining notes are on the crystal's structure and ground state.", "The gap in r²SCAN is typically 20 to 30% too narrow, by our tests."], "values": {"static_permittivity": 4.82, "electronic_permittivity": 2.5, "ionic_permittivity": 2.32, "refractive_index": 1.58, "principal_refractive_indices": [1.578, 1.578, 1.59], "birefringence": 0.012, "reflectance_below_the_gap": 0.051, "electronic_polarisability_Å3_per_formula_unit": 12.3, "static_permittivity_tensor": [[4.74, 0, 0], [0, 4.74, 0], [0, 0, 4.99]], "electronic_permittivity_tensor": [[2.49, 0, 0], [0, 2.49, 0], [0, 0, 2.53]], "born_charges_e": [{"site": "Ge", "mean": 3.35, "tensor": [[3.04, 0, 0], [0, 3.57, -0.29], [0, 0.24, 3.46]]}, {"site": "Si1", "mean": 3.36, "tensor": [[3.01, 0, 0], [0, 3.54, -0.56], [0, 0.38, 3.53]]}, {"site": "Si2", "mean": 3.43, "tensor": [[3.04, -0.01, -0.04], [0.12, 3.76, -0.33], [0.1, 0.31, 3.48]]}, {"site": "O1", "mean": -1.66, "tensor": [[-1.28, -0.51, -0.37], [-0.35, -1.92, -0.75], [-0.19, -0.72, -1.77]]}, {"site": "O2", "mean": -1.68, "tensor": [[-1.32, -0.47, -0.28], [-0.53, -2.0, -0.66], [-0.32, -0.74, -1.71]]}, {"site": "O3", "mean": -1.72, "tensor": [[-2.31, -0.07, 0.72], [-0.02, -1.11, 0.07], [0.77, 0.18, -1.74]]}, {"site": "O4", "mean": -1.73, "tensor": [[-1.32, 0.52, 0.33], [0.45, -2.11, -0.74], [0.25, -0.76, -1.76]]}], "infrared_active_frequencies_cm-1": [64, 71, 120, 121, 128, 132, 133, 144, 167, 195, 221, 232, 245, 277, 277, 284, 286, 296, 340, 345, 357, 380, 395, 403, 420, 424, 433, 451, 467, 490, 498, 579, 604, 654, 655, 690, 724, 740, 777, 786, 813, 989, 993, 1001, 1011, 1020, 1060, 1076, 1105, 1121, 1143, 1143, 1170], "permittivity_that_each_adds": [0.0, 0.01, 0.01, 0.0, 0.0, 0.01, 0.0, 0.0, 0.0, 0.03, 0.0, 0.05, 0.09, 0.06, 0.02, 0.19, 0.06, 0.0, 0.07, 0.04, 0.12, 0.03, 0.0, 0.19, 0.05, 0.03, 0.01, 0.17, 0.13, 0.02, 0.04, 0.04, 0.0, 0.03, 0.06, 0.0, 0.0, 0.0, 0.04, 0.02, 0.0, 0.03, 0.03, 0.2, 0.1, 0.14, 0.09, 0.05, 0.01, 0.0, 0.01, 0.03, 0.0], "other_optical_frequencies_cm-1": [132, 141, 216, 226, 290, 318, 344, 402, 455, 471, 599, 672, 743, 1009, 1076, 1101, 1151], "highest_polar_longitudinal_frequency_cm-1": 1202}, "structure": {"cell": {"a": 9.877, "c": 5.465}, "sites": [["Ge", "3a", 0.2359, 0, "2/3"], ["Si", "3a", 0.7296, 0, "2/3"], ["Si", "6c", 0.232, 0.5026, 0.6811], ["O", "6c", 0.0582, 0.8527, 0.5585], ["O", "6c", 0.0658, 0.3701, 0.5717], ["O", "6c", 0.1408, 0.7072, 0.2306], ["O", "6c", 0.2095, 0.6407, 0.7957]], "relaxed_in": "r²SCAN", "starting_structure": "an ordered model of a disordered alloy, made by putting other elements into a structure from the Materials Project or the Crystallography Open Database and relaxing it with the learned potential PET-OMat"}, "ground_state": {"method": "r²SCAN", "program": "dft", "energy_above_hull_meV_per_atom": 22, "magnetic_order": "none"}, "notes_on_the_results": {"notes": ["Of the 2.32 that the ions add to the mean permittivity, 0.20 comes from the vibration at 1001 cm⁻¹ (kinetic energy 76% O and 22% Si), 0.19 from that at 284 cm⁻¹ (59% O, 26% Ge and 16% Si) and 0.19 from that at 403 cm⁻¹ (76% O and 16% Si). The polar vibrations' mean frequency, weighted by what each adds and taken over inverse squares, is 416 cm⁻¹. That leaves out those under 232 cm⁻¹, which together add only 0.07.", "The lowest optical vibration's kinetic energy is 56% O, 26% Ge and 18% Si, and the highest one's 78% O and 22% Si."]}, "run_times": {"this_property": ["r²SCAN DFPT Γ-point phonons, permittivity and Born charges with their ground state (36 atoms, 36 k-points, 36-point k-mesh for the density and further k-points of its own for the field's response): 1.9 min on 16 vCPUs (AMD EPYC)."]}}